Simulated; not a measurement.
{"formula": "Sc4NiRu2Sn", "space_group": "R-3m", "property": "Mössbauer parameters", "of": {"nucleus": "99Ru"}, "method": {"name": "r²SCAN", "program": "dft", "known_error": "In our tests its isomer shifts missed 11 measured ones by 0.06 mm/s on average, of a range of 1.9."}, "notes": ["The parameters are for atoms at rest. Velocities are for the γ ray of 89.4 keV. The coupling is eQVzz, for the excited level's tabulated quadrupole moment Q of +231 mb (Stone, IAEA, INDC(NDS)-0833, 2021).", "The hyperfine field rests on the calculated magnetic order, leaves out its orbital and dipolar parts, which can be as large, and isn't given as a value. In our tests on two oxides, with parallel spins, it was 0.9 and 2.9 times the measured one.", "The isomer shift is against Ru metal, from the density at the nucleus by a straight line that is fitted to the measured shifts of 11 sites. Four of those are complex ions, which we calculated in salts of our own choice. We haven't compared this nucleus's calculated couplings with measured ones.", "Spin–orbit coupling is left out, which can move the gradients at and beside Sn. In our tests it moved some heavy elements' by next to nothing, and Bi's in Bi₂Se₃ by over half.", "The gradients are those of the magnetic state, whose order, uneven filling of the orbitals or slight distortion can give a site a gradient or an asymmetry that the structure's symmetry forbids."], "caution": "The crystal's structure or ground state is in some doubt; see the notes after the results.", "structure": {"cell": {"a": 4.621, "c": 22.778}, "sites": [["Sc", "6c", 0, 0, 0.1167], ["Sc", "6c", 0, 0, 0.3692], ["Ni", "3a", 0, 0, 0], ["Ru", "6c", 0, 0, 0.2494], ["Sn", "3b", 0, 0, 0.5]], "relaxed_in": "r²SCAN", "starting_structure": "a calculated one from the Alexandria database"}, "values": {"sites": {"Ru": {"isomer_shift_mm_per_s": -0.03, "quadrupole_coupling_mm_per_s": -0.05, "Vzz_1e21_V_per_m2": -0.65, "asymmetry": 0, "Vzz_axis": "along c (towards a neighbouring Sc)", "contact_hyperfine_field_T": null}}}, "ground_state": {"method": "r²SCAN", "program": "dft", "energy_above_hull_meV_per_atom": 67, "magnetic_order": "ferromagnetic", "kind_of_order_is_decided_in_this_method": false}, "notes_on_the_results": {"notes": ["At Ru the calculation gives a contact hyperfine field of +12.7 T, counted as positive along the crystal's net spin moment.", "By Löwdin's projections, Ru's d orbitals hold 7.58 electrons, and dxy + dx²−y² − (dxz + dyz)/2 − dz² is +0.01, with z along the axis of Vzz. These counts move charge from anions to cations, so they compare only between sites with like neighbours, and to about 0.03 electron. A positive imbalance makes Vzz more positive, but uneven p orbitals, which aren't counted, often outweigh it.", "The remaining notes are on the crystal's structure and ground state.", "The magnetic order is undecided, since the lowest states are too close to rank with confidence. DFT often gives a metal weak moments that the real one lacks, so this one's may not be real."]}, "run_times": {"this_property": ["r²SCAN single point with electric field gradients, 2 runs (8 atoms, spin-polarised): 38 s (1,372 k-points) and 55 s (2,916 k-points) on 16 vCPUs (AMD EPYC).", "r²SCAN single point (8 atoms, 784 k-points, spin-polarised): 23 s on 16 vCPUs (AMD EPYC).", "Together these used 31 vCPU-minutes."]}}